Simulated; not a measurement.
{"formula": "PdPb2", "space_group": "I4/mcm", "property": "relaxed structure and ground state", "method": {"name": "PBE+D3", "program": "dft", "in_general": "The crystal is relaxed with density functional theory in a plane-wave PAW code, using PBE+D3, with spin. That is PBE, a GGA functional, with the D3(BJ) correction for dispersion forces. DFT starts from a learned potential's guess (PET-MAD or PET-OMat) where that lies near the starting structure, and from the starting structure too where the guess goes far. A few collinear magnetic orders are tried wherever a moment survives, and the relaxation keeps the starting symmetry unless such an order lowers it. All this is at 0 K, for perfectly ordered crystals, without zero-point energy, spin–orbit coupling or a Hubbard U."}, "values": {"volume_Å3_per_atom": 23.23, "density_g_per_cm3": 12.41, "formation_energy_eV_per_atom": -0.197, "band_gap_eV": 0.0, "magnetic_order": "none"}, "structure": {"cell": {"a": 6.918, "c": 5.823}, "sites": [["Pd", "4a", 0, 0, 0.25], ["Pb", "8h", 0.1619, 0.6619, 0]], "relaxed_in": "PBE+D3", "starting_structure": "a measured one from the Crystallography Open Database", "before_relaxation": {"space_group": "I4/mcm", "cell": {"a": 6.865, "c": 5.844}, "sites": [["Pd", "4a", 0, 0, 0.25], ["Pb", "8h", 0.1636, 0.6636, 0]]}}, "measured": ["Measured at an unlisted temperature: a = 6.865 Å and c = 5.844 Å (Havinga et al., Journal of the Less-Common Metals 27, 169, 1972; COD 1524520). The relaxed volume is 1.2% larger. In the measured cell, the relaxed fractional coordinates put every atom within 0.02 Å of its measured place."], "notes_on_the_results": {"notes": ["Relaxed PdPb₂: space group I4/mcm, 6 atoms in the primitive cell, 23.23 Å³ per atom, 12.41 g/cm³", "Neighbours: Pd has 2 Pd at 2.91 Å and 8 Pb at 2.97 Å. Pb has 4 Pd at 2.97 Å and 11 Pb (1 at 3.17, 2 at 3.38 and 8 at 3.67 Å).", "Formation energy: −0.197 eV per atom, from fcc Pd (space group Fm-3m) and fcc Pb (space group Fm-3m).", "Magnetism: no moments. No lower state came from starting with parallel or opposed spins.", "Band gap (PBE+D3): none, so it is a metal. The density of states at the Fermi level, averaged over about 0.1 eV, is 0.50 per eV per atom."]}, "run_times": {"this_calculation": ["PBE+D3 single point, 10 runs: from 3 s (6 atoms, 6×6×6 k-mesh, light settings) to 14 s (12 atoms, 108 k-points, spin-polarised, light settings) on 4 vCPUs, summing to 55 s.", "PBE+D3 single point (12 atoms, 108 k-points, spin-polarised, light settings): 10 s on 16 vCPUs (AMD EPYC).", "PBE+D3 relaxation, 2 runs (6 atoms): 18 s (256 k-points, 5 steps) and 35 s (9×9×9 k-mesh, 4 steps) on 4 vCPUs (Intel Xeon).", "PBE+D3 single point with band energies (6 atoms, 7×7×7 k-mesh, bands at 150 k-points): 25 s on 4 vCPUs (Intel Xeon).", "s-dftd3, D3 dispersion energies at several volumes (6 atoms): 1 s on 4 vCPUs (Intel Xeon).", "Together these used 12 vCPU-minutes."]}}